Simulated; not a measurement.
{"formula": "Na4SmTm3Te8", "space_group": "R-3m", "property": "refractive index and optical absorption", "method": {"name": "r²SCAN+rVV10 by independent particles, moved to HSE06's gap, without excitons, local fields, phonons or spin–orbit coupling", "program": "our DFT code", "known_error": "We have no test with 4f electrons held in the core, and in our tests on 54 other crystals with direct gaps over 1.2 eV, it missed the refractive index measured below the gap by 3% on average."}, "notes": ["If p, d or f levels of Te form a band edge, spin–orbit coupling mixes them, which can brighten a weak or forbidden transition, though not one that parity forbids, and can shrink the spread between polarisations. The 4f electrons of Sm and Tm are held in the core, so every transition from or to them is missing, and the real crystal can absorb light below these onsets.", "The onsets share the error of HSE06's gap. In our tests on six semiconductors with 4f electrons in the core, HSE06's gap was narrower than the measured one, mostly an edge of absorption, by 0.35 eV on average and by up to 0.6.", "The remaining notes are on the crystal's structure and ground state.", "Sm and Tm are calculated as trivalent, with their 4f electrons held in the core, so those moments and levels are left out. Their PAW files are pslibrary's, regenerated with an added f projector that was set by agreement with VASP.", "Sm's empty 4f level may really lie below the conduction band, and narrow the gap. Tm's empty 4f level may really lie below the conduction band, and narrow the gap.", "The gap in r²SCAN+rVV10 is typically 20 to 30% too narrow, by our tests.", "With spin–orbit coupling a gap in r²SCAN+rVV10 is usually too narrow, so it needn't be nearer the real one than the gap without.", "The ground state's values with spin–orbit coupling are our DFT code's without it, plus the changes that VASP finds in r²SCAN, since our DFT code can't add it with our PAW files that hold 4f electrons in the core."], "caution": "Some of these results are doubtful; see the notes after them.", "values": {"refractive_index_at_long_wavelengths": 2.62, "electronic_permittivity": 6.87, "refractive_index_at_589_nm": 2.95, "refractive_index_at_589_nm_by_polarisation": {"across c": 3.06, "along c": 2.73}, "birefringence_at_long_wavelengths": 0.176, "birefringence_at_589_nm": 0.321, "abbe_number": null, "onset_of_direct_absorption_at_1_per_μm_eV": 2.84, "onset_above_band_gap_eV": 1.06, "onset_of_direct_absorption_at_10_per_μm_eV": 2.95, "direct_absorption_at_589_nm_per_μm": 0.15, "efficiency_of_an_ideal_solar_cell_0.5_μm_thick_by_direct_absorption_percent": 8.1}, "structure": {"cell": {"a": 8.742, "c": 22.277}, "sites": [["Na", "3a", 0, 0, 0], ["Na", "9e", 0.5, 0, 0], ["Sm", "3b", 0, 0, 0.5], ["Tm", "9d", 0.5, 0, 0.5], ["Te", "6c", 0, 0, 0.2437], ["Te", "18h", 0.1633, 0.8367, 0.0883]], "relaxed_in": "r²SCAN+rVV10", "starting_structure": "a calculated one from the Alexandria database"}, "ground_state": {"method": "r²SCAN+rVV10", "program": "our DFT code", "energy_above_hull_meV_per_atom": 3, "magnetic_order_without_4f_moments": "none"}, "notes_on_the_results": {"notes": ["Every transition is moved up by 0.33 eV, which makes the least direct gap 1.78 eV, as in HSE06. That is also its band gap. The calculated cell is nearly 4 copies of a smaller one, whose bands it folds together, so the least direct gap here may be an indirect gap of that smaller cell.", "The transition across r²SCAN+rVV10's least direct gap, at Γ in this cell's folded zone, is weak: its Kane energy 2|p|²/m is 0.03 eV, as a mean over polarisations (0.04 across c and 0.00 along c). Several states lie at each end, and the Kane energy is summed over those at one end. The first transition at that point whose mean Kane energy is 1 eV or more lies 1.14 eV higher.", "Direct absorption that is under 1 per μm, but can still matter in a thick piece, begins at the least direct gap of 1.78 eV.", "Some polarisation reaches 1 per μm at 2.81 eV, and at 2.90 eV all of them do, a spread of 0.09 eV. By axis, it is first reached at 2.81 eV across c and 2.90 eV along c.", "Up to 9 eV, the mean ε₂, smoothed by 0.1 eV, has peaks of 15 at 3.2 eV and 11 at 5.4 eV.", "Light of 589 nm lies above the direct gap, so the index there is the real part of a complex one, which we haven't tested and which can change fast with the wavelength. The mean index rises by 0.3865 from 656 to 486 nm, for an Abbe number of 5.1, which doesn't count, since the crystal absorbs at or near those wavelengths.", "Sunlight (AM1.5G) offers 20.1 mA/cm² above the band gap of 1.78 eV, of which a film 500 nm thick on a mirror, with no reflection at its front, absorbs 6.1. With only the radiative loss of a perfect absorber with that gap, a film's efficiency would be 8.1%.", "Spin–orbit coupling, which is left out, narrows the band gap by an estimated 0.31 eV, and may move the onsets by as much. The absorption at 589 nm could then be much stronger. A solar cell's efficiency could be far from this one.", "The remaining notes are on the crystal's structure and ground state.", "The ground state's band edges weren't searched for again with spin–orbit coupling, so its gap with that may be too wide."]}, "run_times": {"this_property": ["Our DFT code, HSE06 single point with band energies (16 atoms, 3×3×3 k-mesh, bands at 2 k-points): 92 s on 16 vCPUs (AMD EPYC).", "Our DFT code, r²SCAN+rVV10 single point with independent-particle optics (16 atoms, 50 k-points, 210 bands, k·p interpolation between the k-points): 76 s on 4 vCPUs (AMD EPYC).", "Our DFT code, r²SCAN+rVV10 single point with independent-particle optics (16 atoms, 50 k-points, 1 k-point for the optics, 46 empty bands): 27 s on 4 vCPUs (AMD EPYC).", "Together these used 31 vCPU-minutes."]}}